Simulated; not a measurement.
{"formula": "YbBiBr6", "space_group": "R3", "property": "altermagnetism and spin splitting", "method": {"name": "r²SCAN+rVV10", "program": "dft", "known_error": "Its classing of a given order agreed with a second analysis for all 137 antiferromagnets in our tests, so it is as sure as the calculated order and structure."}, "notes": ["These values belong to the calculated collinear order, which may well not be the real one, and another order would have others.", "The values leave out spin–orbit coupling.", "The remaining notes are on the crystal's structure and ground state.", "r²SCAN binds trivalent Yb too weakly, by about 0.6 eV for each Yb atom beyond its usual error, and divalent YbCl₂ by 0.4, in our tests against measurement. It also puts Yb's filled 4f levels too high, which narrows the gap of a compound of divalent Yb or closes it.", "Beside the open 4f shell of trivalent Ce, Eu or Yb, the gap in r²SCAN+rVV10 usually opens at the 4f levels, and was 4 to 8 times too narrow in our tests on five oxides.", "r²SCAN+rVV10 can choose the wrong magnetic order, or give one to a crystal that really has none."], "values": {"is_altermagnet": false, "largest_spin_moment_within_a_sphere_μB": 0.79}, "structure": {"cell": {"a": 7.085, "c": 18.667}, "sites": [["Yb", "3a", 0, 0, 0], ["Bi", "3a", 0, 0, 0.3325], ["Br", "9b", 0.0091, 0.3481, 0.7513], ["Br", "9b", 0.0126, 0.6668, 0.5822]], "relaxed_in": "r²SCAN+rVV10", "starting_structure": "a guess, made by putting other elements into another crystal's structure, and relaxing or resizing it with learned potentials"}, "ground_state": {"method": "r²SCAN+rVV10", "program": "dft", "energy_above_hull_meV_per_atom": 1, "magnetic_order": "antiferromagnetic"}, "notes_on_the_results": {"notes": ["In the calculated order, spins are opposed in 2/3 of the Yb–Yb pairs at 7.09 Å and in 2/3 at 7.45 Å. The real crystal's pattern can be another.", "It isn't an altermagnet, since a translation takes one spin's atoms to the other's, which makes the two spins' bands the same at every k-point. None of the orders that were searched is one."]}}